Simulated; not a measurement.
{"formula": "Ba2PrRuO6", "space_group": "C2/m", "property": "refractive index and optical absorption", "method": {"name": "r²SCAN by independent particles, moved to HSE06's gap, without excitons, local fields, phonons or spin–orbit coupling", "program": "our DFT code", "known_error": "We have no test on magnets or with 4f electrons held in the core, and in our tests on 54 other crystals with direct gaps over 1.2 eV, it missed the refractive index measured below the gap by 3% on average."}, "notes": ["The onsets share the error of HSE06's gap. In our one test on a magnet of a 4d or 5d metal HSE06's gap was about 2 eV wider than the measured one, and in 44 magnetic insulators of 3d metals it missed by 0.7 eV on average.", "The remaining notes are on the crystal's structure and ground state.", "Pr is calculated as trivalent, with its 4f electrons held in the core, so their moment and levels are left out. Its PAW file is pslibrary's, regenerated with an added f projector that was set by agreement with VASP.", "r²SCAN can choose the wrong magnetic order, or give one to a crystal that really has none."], "caution": "Some of these results are doubtful; see the notes after them.", "values": {"refractive_index_at_long_wavelengths": 2.24, "electronic_permittivity": 5.02, "refractive_index_at_589_nm": 2.37, "refractive_index_at_589_nm_by_polarisation": {"at 24° from a": 2.35, "at 51° from b": 2.36, "at 43° from c": 2.4}, "birefringence_at_long_wavelengths": 0.026, "birefringence_at_589_nm": 0.044, "abbe_number": null, "onset_of_direct_absorption_at_1_per_μm_eV": 2.98, "onset_above_band_gap_eV": 0.61, "onset_of_direct_absorption_at_10_per_μm_eV": 3.1, "direct_absorption_at_589_nm_per_μm": 0, "efficiency_of_an_ideal_solar_cell_0.5_μm_thick_by_direct_absorption_percent": 5.1}, "structure": {"cell": {"a": 10.431, "b": 6.018, "c": 6.075, "beta": 125.27}, "sites": [["Ba", "4i", 0.2482, 0, 0.7453], ["Pr", "2a", 0, 0, 0], ["Ru", "2d", 0, 0.5, 0.5], ["O", "4i", 0.2731, 0, 0.2229], ["O", "8j", 0.0266, 0.2706, 0.3007]], "relaxed_in": "r²SCAN", "starting_structure": "a calculated one from the Materials Project"}, "ground_state": {"method": "r²SCAN", "program": "our DFT code", "energy_above_hull_meV_per_atom": 0, "magnetic_order_without_4f_moments": "antiferromagnetic"}, "notes_on_the_results": {"notes": ["Every transition is moved up by 1.25 eV, which makes the least direct gap 2.49 eV, as in HSE06. The band gap in HSE06 is 2.37 eV, and without phonons nothing is absorbed between the two.", "The transition across r²SCAN's least direct gap is weak: its Kane energy 2|p|²/m is 0.03 eV, as a mean over polarisations. That is summed over the 2 transitions within about 0.03 eV of the lowest. The first transition at that point whose mean Kane energy is 1 eV or more lies 1.79 eV higher.", "Direct absorption that is under 1 per μm, but can still matter in a thick piece, begins at the least direct gap of 2.49 eV.", "The polarisations' onsets lie close together: their spread, from where one reaches 1 per μm to where all do, is 0.05 eV.", "Up to 9 eV, the mean ε₂, smoothed, has peaks of 4.2 at 3.2 eV, 6.4 at 4.5 eV, 5.1 at 6.9 eV and 6.8 at 7.9 eV.", "The mean index rises by 0.1420 from 656 to 486 nm, for an Abbe number of 9.6, which doesn't count, since the crystal absorbs at or near those wavelengths.", "Sunlight (AM1.5G) offers 7.9 mA/cm² above the band gap of 2.37 eV, of which a film 500 nm thick on a mirror, with no reflection at its front, absorbs 2.7 by direct transitions. With only the radiative loss of a perfect absorber with that gap, a film's efficiency would be 5.1%. That is as uncertain as the absorption near the edge.", "The shift exceeds the gap that it corrects, so the strength of the absorption near the edge is uncertain. Where that absorption is strong, the index is uncertain too, even at long wavelengths. In a magnet one shift for all transitions is crude, and those within an ion's own shell, which colour many such crystals, are missing. The 4f electrons of Pr are held in the core, so every transition from or to them is missing, and the real crystal can absorb light below these onsets.", "The remaining notes are on the crystal's structure and ground state.", "Without a U, the gap in r²SCAN of a compound with moments on an open d shell can be several times too narrow.", "The ground state leaves out spin–orbit coupling, which is strong on Ru, and can change or remove the moments, and with them the order and any gap."]}, "run_times": {"this_property": ["Our DFT code, HSE06 single point with band energies (20 atoms, 24 k-points, bands at 5 k-points, spin-polarised): 6.0 min on 16 vCPUs (AMD EPYC).", "Our DFT code, r²SCAN single point with independent-particle optics, 2 runs (20 atoms, 108 k-points, spin-polarised): 52 s (1 k-point for the optics, 67 empty bands) and 24 min (105 empty bands) on 16 vCPUs (AMD EPYC).", "Together these used 8.1 vCPU-hours."]}}